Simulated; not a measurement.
{"formula": "Sr4AlRuO8", "space_group": "Cmmm", "property": "magnetocrystalline anisotropy and orbital moments", "method": {"name": "r²SCAN with spin–orbit coupling, in the projected form, by second variation", "program": "dft", "known_error": "On insulators with first-row d³ or high-spin d⁵ ions in our tests, it missed the measured anisotropy by up to 0.35 meV per magnetic atom. On eight of those in the DFT code, second variation missed by up to 0.13 meV, which was half of that crystal's measured value, and gave the wrong sign for one with a tiny anisotropy. r²SCAN has no unique form for spins that can tilt. On 60 random magnets with small cells, in the DFT code but with older PAW data and coarser k-meshes, the spin–orbit part in its multicollinear form, which we trust less, differed from the projected form's by a median of 21%, and had the other sign for 6. In the projected form, second variation came within 10% of self-consistent runs for 56 of the 58 of those that had both."}, "notes": ["With 4d and 5d ions we have set three insulators against measurements, whose sizes are uncertain by a factor of two or three. For SrRu₂O₆ and NaOsO₃ r²SCAN gave the measured easy axis, but a smaller size, by up to about five times, or fifteen with canting left out. For (NH₄)₂ReF₆, with rubidium standing in for its ammonium, it gave about twice the size that a powder's susceptibility suggests, and the other sign.", "The anisotropy is for 0 K, and includes the dipolar energy. We haven't tested the orbital moments against measurements.", "An element's sites are numbered as they come in the structure.", "The remaining notes are on the crystal's structure and ground state.", "r²SCAN can choose the wrong magnetic order, or give one to a crystal that really has none."], "caution": "The crystal's structure or ground state is in some doubt; see the notes after the results.", "values": {"anisotropy_constant_MJ_per_m3": 0.02, "anisotropy_energy_meV_per_magnetic_atom": 0.023, "easy_axis": "b", "hard_axis": "c", "direction_is_clear_of_the_known_error": false, "orbital_moments_μB": {"spins along b": {"Ru": -0.015, "O2": -0.001, "O3": 0.006}, "spins along a": {"Ru": -0.013, "O2": 0.007, "O3": 0.002}}}, "structure": {"cell": {"a": 5.434, "b": 12.527, "c": 5.431}, "sites": [["Sr", "4i", 0, 0.3528, 0], ["Sr", "4j", 0, 0.1435, 0.5], ["Al", "2a", 0, 0, 0], ["Ru", "2c", 0.5, 0, 0.5], ["O", "4i", 0, 0.1541, 0], ["O", "4j", 0, 0.3408, 0.5], ["O", "8o", 0.2486, 0, 0.249]], "relaxed_in": "r²SCAN", "starting_structure": "a calculated one, made by putting other elements into a structure from the Materials Project or the Crystallography Open Database and relaxing it with the learned potential PET-OMat"}, "ground_state": {"method": "r²SCAN", "program": "dft", "energy_above_hull_meV_per_atom": 0, "magnetic_order": "antiferromagnetic"}, "notes_on_the_results": {"notes": ["In the calculated order, spins are opposed in all of the Ru–Ru pairs at 5.43 Å and in half at 6.83 Å. The real crystal's pattern can be another.", "Spin–orbit coupling is added to the collinear state by second variation. In r²SCAN the spin moments within atomic spheres are Ru ±1.48, O2 ±0.09, O3 ±0.14 μB. Without spin–orbit coupling, and on a rough k-mesh, the gap is about 1.4 eV.", "The easiest direction comes out as b. Spins along a cost 0.0229 meV per magnetic atom more, and along c, the hardest, 0.0257. The barrier between the first two is K = 0.0198 MJ/m³, to within about 0.0007 from the k-points and their smearing. K is less than semilocal functionals usually miss by in an insulator, so which direction is easier isn't settled. The order has less symmetry than the crystal, and this is for the domain whose spins are reversed by the shortest step along [1 −1 0] and kept by that along [110].", "In meV per magnetic atom, the energy along a less that along b is made of +0.0219 from spin–orbit coupling in second variation and +0.0010 from the dipolar fields between the atoms (without a sample's shape). Half the change in each element's spin–orbit energy is Sr −0.0358, Al +0.0001, Ru +0.0134, O +0.0487. That splits what two elements cause together equally between them, and would add up to the first part if second order were exact.", "Orbital moments are means over a site's atoms, projected on orthogonalised (Löwdin) atomic orbitals, in second variation, and positive where parallel to the atom's spin.", "The dipolar part is summed over the spin density of the run without spin–orbit coupling. It leaves out each atom's field on itself, taking an atom to be all the points that lie nearest to it. With touching spheres as the atoms, it would be +0.0026 meV per magnetic atom, in place of +0.0010.", "In its projected form, r²SCAN sees the spin density only along the direction that is being tested, so a tilt of the spins away from that direction has no exchange field.", "The finest k-mesh has 288 points, with a smearing of 0.05 eV. The directions are compared by their free energies at that smearing. The PAW data and the cutoff, of 594 eV, are the defaults of the DFT code.", "The remaining notes are on the crystal's structure and ground state.", "Without a U, the gap in r²SCAN of a compound with moments on an open d shell can be several times too narrow.", "The ground state leaves out spin–orbit coupling, which is strong on Ru, and can change or remove the moments, and with them the order and any gap."]}, "run_times": {"this_property": ["r²SCAN single point (28 atoms, 36 k-points, spin-polarised): 22 s on 4 vCPUs (Intel Xeon).", "NumPy and SciPy, dipolar sum over the spin density: 14 s on 4 vCPUs (Intel Xeon).", "r²SCAN single point with force-theorem magnetic anisotropy, continued from the converged state (28 atoms, 36 k-points, 288-point k-mesh for the non-self-consistent bands, spin-polarised): 5.1 min on 4 vCPUs (Intel Xeon).", "Together these used 23 vCPU-minutes."]}}